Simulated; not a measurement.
{"step": "CH2CHCC* → CHCHCC* + H*", "face": "C54-TiSi₂(131)", "about": "Part of a network of reactions for the thermal atomic layer deposition of TiSi2 on itself. The slab was cut from the crystal at rev-vdW-DF2's lattice (a = 4.805, b = 8.267, c = 8.541 Å), and is 7.5 Å thick, with its lowest 50% of atoms held and Si and Ti outermost. In rev-vdW-DF2 its surface energy is 10% above that of the lowest face that was tried, (111), at chemical potentials midway between those of the film's equilibria with its two neighbouring solids. In rev-vdW-DF2's tests of this slab with Cl, CO and an adatom, a finer k-mesh than the energies' moved an energy of adsorption by up to 0.01 eV (0.8%), a wider cell (where the site was the same) by 0.008 eV (0.5%), and more held layers by 0.01 eV (0.7%), where the percentages are of those energies' mean size. By rev-vdW-DF2's static energies this ending would take up more Si even at the film's Si-poor limit, so a lone fragment here binds to a face that would probably be partly covered. The film is taken to be this form of the crystal, though it may grow in another, or be amorphous.", "method": "Plane-wave PAW DFT in our DFT code. rev-vdW-DF2 made the structures and vibrations, from starts that learned potentials proposed, and r²SCAN+rVV10, optB88-vdW and RPBE are single points on those structures. optB88-vdW is close kin to rev-vdW-DF2, so their agreement shows little, and RPBE has no dispersion, so it binds large fragments too weakly. A star marks what is adsorbed. Each fragment is alone in its cell on a clean face, where a film that grows is crowded and rough. Energies are electronic, with no zero-point energy unless they say so. The slab is Ti24Si48, with its lowest 36 atoms held, in a cell of 1.11 nm² by 22.5 Å, with a dipole correction. Its k-mesh is 2×2 shifted for structures and 3×3 shifted for energies, which are extrapolated from a Gaussian smearing of 0.2 eV. Each energy had a search for lower electronic states. rev-vdW-DF2's also tested for a magnet, and the other methods have spin only where it found one. Wavenumbers are with the slab held still, so by the reduced mass the stretch of a bond to one of its atoms is too low, by up to about half where that atom is much the lighter. Reactants and products are each at their lowest found, and apart, from runs that aren't among those timed here. Atoms count as bonded within 1.22 times the sum of their covalent radii plus 0.1 Å, and hollows of different stacking aren't told apart.", "search": "The learned potential PET-MAD began 18 scans and 40 guesses with the bonds half made, and refined the lowest, which it also tried at 24 other places. Another learned potential climbed from 32 copies of the lowest tops. DFT tried 2 of the lowest paths, and a lower one may exist. Moves between sites and conformers are taken to be faster than the step. One calculator jumped between all these structures, which is the likely cause of any warning on its trajectory's energy.", "known_errors": ["Against 15 barriers of small molecules on Ru, Rh, Ir and NiAl, derived from measurements (three are those of functionals that match molecular beams, one of them RPBE), the mean absolute error was 0.41 eV (46% of the mean size) in rev-vdW-DF2, 0.50 (55%) in r²SCAN+rVV10, 0.35 (39%) in optB88-vdW and 0.16 (18%) in RPBE. On average rev-vdW-DF2 put the 7 from the gas 0.56 eV (77%) too low, the 5 splittings on the surface 0.29 eV (31%) too low and the 3 recombinations 0.28 eV (22%) too high. In rev-vdW-DF2, 29 differences between them of over 0.2 eV (0.87 on average) were 58% off, and 86% had the right sign. So rev-vdW-DF2 missed our pass mark (0.2 eV and 25%, with differences under 50% off and 85% right in sign). RPBE met it. Trends between faces are barely tested. No measured case had a halogen, a precursor or a large ligand, or was on Mo or a silicide.", "A random 162 steps were searched again on PET-MAD alone, about three times as hard and from another seed. In rev-vdW-DF2 its top was over 0.1 eV lower (about 14% of a typical barrier) in 24, and that much higher in 11. Only 10 of the lower ones were converged saddles that lead to the products, and those were at most 0.5 eV lower.", "As a test of the program alone, VASP made r²SCAN+rVV10 single points on the same structures for 1099 steps of smaller fragments without spin. Its barriers differed from our DFT code's by a mean 0.004 eV (0.6% of their mean size), and by at most 0.03."], "outcome": "The top is a saddle that was converged on DFT's forces, with a negative curvature along its mode. DFT relaxations from its two sides gave the structures before and after it. Those could stop at 0.05 eV/Å, so either may be a shelf and no true minimum.", "top_above_the_reactants_eV": {"rev-vdW-DF2": 0.62, "r²SCAN+rVV10": 0.65, "optB88-vdW": 0.7, "RPBE": 0.72, "range": "0.10 eV, 15% of their mean size (0.08 eV without RPBE)"}, "reaction_energy_eV": {"rev-vdW-DF2": 0.2, "r²SCAN+rVV10": 0.26, "optB88-vdW": 0.23, "RPBE": 0.31, "range": "0.11 eV, 44% of their mean size (0.06 eV without RPBE)", "signs": "agree"}, "rates": {"about": "By transition-state theory, at kT/h over the highest in free energy of the top and the two sides, with no tunnelling, diffusion or count of equivalent paths. Where two fragments meet, a constant is per site, and is to be multiplied by both coverages. The adsorbate's atoms vibrate harmonically on a rigid slab, with imaginary modes and those under 50 cm⁻¹ raised to that, which understates the entropy of what is loosely bound.", "°C": [200, 300, 400], "forward": {"rev-vdW-DF2_zero_point_change_to_the_top_eV": -0.14, "rev-vdW-DF2_prefactor_over_the_top_at_300_°C_per_s": "2.2e+12", "log10_rate_constant_per_s": {"rev-vdW-DF2": [7.3, 8.2, 8.8], "r²SCAN+rVV10": [7.0, 7.9, 8.6], "optB88-vdW": [6.4, 7.5, 8.2], "RPBE": [6.2, 7.3, 8.0], "range": [1.1, 0.9, 0.8], "range_without_RPBE": [0.9, 0.7, 0.6]}}, "backward": {"rev-vdW-DF2_zero_point_change_to_the_top_eV": -0.01, "rev-vdW-DF2_prefactor_over_the_top_at_300_°C_per_s": "7.2e+12", "log10_rate_constant_per_s": {"rev-vdW-DF2": [8.6, 9.3, 9.9], "r²SCAN+rVV10": [8.9, 9.6, 10.1], "optB88-vdW": [7.9, 8.8, 9.4], "RPBE": [8.6, 9.4, 9.9], "range": [1.0, 0.8, 0.7], "range_without_RPBE": [1.0, 0.8, 0.7]}}}, "in_rev-vdW-DF2": {"apart": {"CH2CHCC*": "C to 2 Si and 1 Ti; C to 1 Si and 1 Ti; C to 1 Ti (×2)", "CHCHCC*": "C to 2 Si and 1 Ti; C to 1 Si and 1 Ti (×2); C to 1 Ti", "H*": "H to 2 Ti"}, "along_the_path": {"before": {"eV_against_the_top_on_the_structures_mesh": -0.16, "parting_C5–H6_Å": 1.17, "bonded": "C to 2 Si and 1 Ti; C to 1 Si and 1 Ti (×2); C to 1 Ti; H to 1 Ti"}, "top": {"eV_against_the_top_on_the_structures_mesh": 0.0, "parting_C5–H6_Å": 1.53, "bonded": "C to 2 Si and 1 Ti; C to 1 Si and 1 Ti (×2); C to 1 Ti; H to 1 Si and 1 Ti"}, "after": {"eV_against_the_top_on_the_structures_mesh": -0.47, "parting_C5–H6_Å": 2.87, "bonded": "C to 2 Si and 1 Ti; C to 1 Si and 1 Ti (×2); C to 1 Ti; H to 2 Ti"}}, "at_the_top": {"bonds_to_the_slab_Å": {"C1–Si(s)": [2.01, 2.12], "C1–Ti(s)": [2.03], "C2–Si(s)": [1.98], "C2–Ti(s)": [2.3], "C3–Ti(s)": [2.3], "C5–Si(s)": [1.96], "C5–Ti(s)": [2.24], "H6–Ti(s)": [1.81], "H6–Si(s)": [1.88]}, "own_bonds_Å": {"C1–C2": 1.45, "C2–C3": 1.42, "C3–H4": 1.1, "C3–C5": 1.45, "C5–H7": 1.1}, "bader_charge_e": -2.98, "bader_charges_e": {"C1": -1.26, "C2": -0.75, "C3": -0.11, "H4": 0.05, "C5": -0.76, "H6": -0.2, "H7": 0.06}, "work_function_eV": {"clean": 4.38, "with_it": 4.33}, "d_band_centre_of_the_bonded_atoms_when_clean_eV": 0.95, "largest_move_of_a_slab_atom_Å": 0.31, "wavenumbers_cm-1": "812i 271 288 352 381 429 439 452 571 689 749 825 923 971 1067 1166 1229 1361 1529 3014 3027", "structure_Å": "C1 0.00 0.00 0.80; C2 -1.27 -0.69 0.91; C3 -1.87 -1.52 1.88; H4 -1.34 -1.74 2.81; C5 -3.12 -2.20 1.60; H6 -3.02 -3.54 0.88; H7 -3.59 -2.72 2.45; Si(s) 0.42 -1.44 -0.69; Si(s) -0.59 1.70 -0.10; Ti(s) 1.79 0.52 -0.01; Si(s) -2.45 -0.24 -0.62; Ti(s) -1.73 -2.71 -0.08; Si(s) -4.37 -1.51 0.25; Si(s) -3.27 -4.69 -0.58"}}, "run_times": ["a search for a fragment's poses with the learned potential PET-MAD (79 atoms): 641 s on 16 vCPUs (Intel Xeon).", "a search for a step's saddles with the learned potential PET-MAD (79 atoms): 941 s on 16 vCPUs (Intel Xeon).", "rev-vdW-DF2 search for a saddle and its ends in our DFT code, with the learned potential PET-MAD choosing the steps (79 atoms): 754 s on 16 vCPUs (Intel Xeon).", "rev-vdW-DF2 relaxation of a slab in our DFT code (72 atoms): 31 s on 16 vCPUs (AMD EPYC).", "rev-vdW-DF2 single point on a slab in our DFT code, with a search for lower electronic states, 3 runs (72 to 79 atoms): 17 to 180 s each on 16 vCPUs (AMD EPYC, Intel Xeon).", "r²SCAN+rVV10 single point on a slab in our DFT code, with a search for lower electronic states, 2 runs (72 to 79 atoms): 95 to 97 s each on 16 vCPUs (AMD EPYC).", "optB88-vdW single point on a slab in our DFT code, with a search for lower electronic states, 2 runs (72 to 79 atoms): 41 to 46 s each on 16 vCPUs (AMD EPYC, Intel Xeon).", "RPBE single point on a slab in our DFT code, with a search for lower electronic states, 2 runs (72 to 79 atoms): 20 to 38 s each on 16 vCPUs (Intel Xeon).", "searches for saddles and their ends with a learned potential, and not DFT (79 atoms): 21 s on one shared H100.", "rev-vdW-DF2 force constants of an adsorbate by finite differences in our DFT code, 2 runs (79 atoms): 143 to 828 s each on 16 vCPUs (AMD EPYC, Intel Xeon)."]}